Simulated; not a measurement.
{"formula": "TiSn2O4", "space_group": "P4_2/mbc", "property": "doping limits", "method": {"name": "r²SCAN supercells of the charged native defects, at one k-point, corrected for their size, and set against HSE06's band edges", "program": "VASP 6.6.1, with our DFT code for the band edges and the permittivity, and pydefect 0.10.1 for the correction", "known_error": "Where two crystals' limits differed by 0.75 eV or more, the one with the lower value had reached the higher measured carrier density in 26 of 26 p-type pairs, mostly against three oxides, and 36 of 47 n-type ones, and in wide gaps the limits can be too hopeful by 0.7 eV or more."}, "notes": ["A limit is the Fermi level at which the first of these native defects costs nothing, and says nothing of whether a dopant dissolves or is shallow.", "The remaining notes are on the crystal's structure and ground state.", "The gap in r²SCAN is typically 20 to 30% too narrow, by our tests."], "caution": "Some of these results are doubtful; see the notes after them.", "values": {"host_band_gap_eV": 1.96, "p_type_limit_above_valence_band_eV": null, "n_type_limit_below_conduction_band_eV": 0.31, "growth_for_these_limits": "the only one that competing phases leave", "are_only_lower_bounds": true}, "structure": {"cell": {"a": 8.535, "c": 5.922}, "sites": [["Ti", "4d", 0, 0.5, 0.25], ["Sn", "8h", 0.148, 0.1633, 0], ["O", "8g", 0.3366, 0.8366, 0.25], ["O", "8h", 0.0979, 0.6191, 0]], "relaxed_in": "r²SCAN", "starting_structure": "a calculated one from the Materials Project"}, "ground_state": {"method": "r²SCAN", "program": "our DFT code", "energy_above_hull_meV_per_atom": 23, "magnetic_order": "none"}, "notes_on_the_results": {"notes": ["The limits are from vacancies of Ti, Sn and O; interstitial Ti, Sn and O; the antisites O on Ti, O on Sn, Ti on O, Ti on Sn, Sn on O and Sn on Ti. Net charges are in brackets, with any spin. With its electrons paired, each is taken at its usual charges, or, if it has none, at growing charges of both signs, up to one that is too great for it, and beyond 4 only as far as its ions' full charges lead. Unpaired electrons are tried where one of those states has a level for them. A listed state needn't be the defect's stable one anywhere in the gap, and at a high charge may include carriers that the host traps beside it. The supercell has 56 atoms, and its images lie 10.4 Å apart. There, at one mean-value k-point, away from Γ, VASP relaxed 97 defect structures with PBEsol, and then, with r²SCAN, each defect's best at each charge that it held. A relaxation stops, often at its first step in the second functional, once it is predicted to gain under 4 meV more in the first or 8 meV in the second, and that gain is counted. One that runs out of steps may have up to 50 meV left. The size correction (after Kumagai and Oba) uses a static permittivity of 22 to over 200 by axis.", "Aligned by the mean electrostatic potential, HSE06's valence-band top lies 0.26 eV below r²SCAN's, and its conduction-band bottom 0.51 eV above r²SCAN's, whose gap is 1.19 eV with the supercell's settings. These values leave out spin–orbit coupling, which hardly changes the ground state's gap. The chemical potentials are bounded by the crystal's competing phases, calculated in our DFT code with r²SCAN at 0 K, and by O₂ at 1000 K and 1 bar, with free energies from CODATA and the NIST-JANAF tables. Any lower form of its own formula is ignored. These energies put the crystal 23 meV per atom above its competing phases of other formulas, which is within the functional's error, so it is taken as level with them, which narrows the chemical potentials' range or fixes them.", "p-type limit: not settled, since the atoms didn't settle around one form of Ti on O (6+), which might pin first. The structures that did settle put it at 0.21 eV or more, counted from the valence-band top into the gap. With the Fermi level at that value, the O vacancy (2+) costs nothing. This is with chemical potentials, counted from the elements at 0 K, of −4.37 eV for Ti, 0.00 eV for Sn and −2.80 eV for O, in equilibrium with elemental Sn, solid SnO₂ from the Materials Project and solid TiO₂ from the Materials Project.", "In that growth, with the Fermi level at the valence-band top, the formation energies, in the order in which the donors would pin it, are −0.42 eV for the O vacancy (2+), −0.77 eV for Sn on O (4+), −0.73 eV for interstitial Sn (4+), −0.96 eV for Ti on O (6+), −0.44 eV for interstitial Ti (4+), 0.02 eV for Ti on O (5+, spin 1/2), 0.02 eV for Ti on Sn (2+), 0.17 eV for interstitial Sn (3+, spin 1/2), 0.44 eV for Sn on O (3+, spin 1/2), 1.20 eV for Ti on O (4+), 0.90 eV for interstitial Ti (3+, spin 1/2), 0.31 eV for the O vacancy (+, spin 1/2), 1.09 eV for interstitial Sn (2+), 1.43 eV for Sn on O (2+), 2.36 eV for Ti on O (3+, spin 1/2), 1.15 eV for Ti on Sn (+, spin 1/2), 3.74 eV for Ti on O (2+, spin 1), 2.50 eV for interstitial Sn (+, spin 1/2) and 5.35 eV for Ti on O (+, spin 1/2). For O on Ti (2+) there is only a rough estimate from PBEsol, by which it would pin the Fermi level later. Around the O vacancy (2+), its nearest Ti (at first 1.97 Å away) moves about 0.4 Å outwards, and its 2 nearest Sn (at first 2.10 Å away) move about 0.15 Å inwards.", "n-type limit: 0.31 eV, counted from the conduction-band bottom into the gap. With the Fermi level there, the Sn vacancy (2−) and the Ti vacancy (4−) cost nothing. This is in the same growth.", "In that growth, with the Fermi level at the conduction-band bottom, the formation energies, in the order in which the acceptors would pin it, are −0.62 eV for the Sn vacancy (2−), −1.24 eV for the Ti vacancy (4−), −0.62 eV for O on Sn (4−), −0.21 eV for O on Ti (6−), 0.18 eV for interstitial O (2−), 0.74 eV for O on Ti (5−, spin 1/2), 0.57 eV for O on Sn (3−, spin 1/2), 2.41 eV for O on Ti (4−), 1.30 eV for O on Sn (2−), 1.38 eV for interstitial O (−, spin 1/2), 4.15 eV for O on Ti (3−, spin 1/2), 6.67 eV for Ti on O (4−, spin 1), 7.43 eV for Ti on O (3−, spin 3/2), 5.02 eV for Sn on O (2−), 5.21 eV for O on Ti (2−), 7.69 eV for Ti on O (2−), 7.09 eV for O on Ti (−, spin 1/2) and 7.83 eV for Ti on O (−, spin 1/2). Around the Sn vacancy (2−), its 3 nearest O (at first 2.10 to 2.20 Å away) move about 0.05 Å outwards.", "O on Ti (4+), O on Sn (2+) and O on Sn (+) are left out, since each doesn't hold that charge here, and takes electrons from the valence band or from distant atoms. Sn on O (4−), Sn on O (−), Sn on O (3−), Sn on Ti (2−) and Sn on Ti (−) are left out, since each doesn't hold that charge here, and gives electrons to the conduction band or to distant atoms. Whether a defect holds a charge was tested only in PBEsol or r²SCAN, so a state that is left out might be held with the Fermi level between r²SCAN's band edge and HSE06's. The n-type limit lies beyond r²SCAN's own band edge, so such a state could pin the Fermi level sooner. A hole or an electron in a wide orbital that is made of a band's own states is taken to move with that band's edge from r²SCAN to HSE06. The formation energies above include that change, which is 0.26 eV for O on Ti (−, spin 1/2), 0.26 eV for O on Ti (3−, spin 1/2), 0.51 eV for Ti on O (3−, spin 3/2) and 1.02 eV for Sn on O (2−).", "A self-trapped electron in the perfect crystal, which isn't counted here, costs nothing with the Fermi level 0.31 eV below the conduction-band bottom, so by this method it pins the Fermi level there first."]}, "run_times": {"this_property": ["Our DFT code, r²SCAN single point (28 atoms, 24 k-points): 16 s on 4 vCPUs (Intel Xeon 6975P-C).", "Our DFT code, HSE06 single point with band energies (28 atoms, 54 k-points, bands at 1 k-point): 4.2 min on 16 vCPUs (AMD EPYC).", "Our DFT code, r²SCAN single point with band energies (28 atoms, 54 k-points, bands at 4 k-points): 20 s on 4 vCPUs (AMD EPYC).", "Our DFT code, r²SCAN DFPT Γ-point phonons, permittivity and Born charges with their ground state (28 atoms, 54 k-points, further k-points of its own for the field's response): 3.7 min on 16 vCPUs (AMD EPYC).", "Our DFT code, r²SCAN DFPT Γ-point phonons with their ground state (28 atoms, 192 k-points): 12 min on 16 vCPUs (Intel Xeon).", "pydefect, finite-size charge corrections, 138 runs: 2 to 4 s each on 4 vCPUs, summing to 6.5 min.", "Its runs, timed or not, include those on the perfect crystal, and any on an element, but not those behind its hull of competing phases."]}}